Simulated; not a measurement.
{"formula": "Ba4Ru3PoO12", "space_group": "C2/m", "property": "effective masses", "method": {"name": "r²SCAN without spin–orbit coupling or phonons, as the bare bands' conductivity masses, averaged over each edge's carriers at 300 K", "program": "The DFT code and BoltzTraP2 26.3.1"}, "notes": ["A carrier's mass is the harmonic mean over directions.", "The distance to the next band is the least at one k-point, among the states within 0.1 eV of the edge.", "Spin–orbit coupling on its heavy atoms can change the masses markedly.", "The moments are held in their order, which a real crystal may have lost at 300 K. Another order, even of nearly the same energy, can halve or double a heavy mass.", "Values are capped at 50 mₑ. A heavier mass is only rough, and the interpolation's noise can make it far too light.", "The remaining notes are on the crystal's structure and ground state.", "Nearly all the compounds of Po from which the hull is built are copies of like elements' compounds, so a missing competing phase is likelier than usual.", "Without spin–orbit coupling, the gap in r²SCAN of a compound of Pb, Bi or Po can be far wider than the real one, as it is in PbTe and Bi₂Te₃.", "The magnetic orders were compared without spin–orbit coupling, which is strong on Ru, and can change which is lowest.", "r²SCAN can choose the wrong magnetic order, or give one to a crystal that really has none."], "caution": "Some of these results are doubtful; see the notes after them.", "values": {"electron_mass_mₑ": 7.1, "electron_masses_by_direction_mₑ": {"along b": 3.1, "at 8° from [101]": 11, "at 8° from [10−1]": "over 50"}, "electron_density_of_states_mass_mₑ": 6.7, "effective_density_of_conduction_states_at_300_K_per_cm3": 4.4e+20, "distance_to_the_next_conduction_band_of_its_spin_eV": 0.0, "hole_mass_mₑ": 11, "hole_masses_by_direction_mₑ": {"along b": 6.7, "at 4° from the normal to the ab plane": 9.0, "at 4° from a": 43}, "hole_density_of_states_mass_mₑ": 12, "effective_density_of_valence_states_at_300_K_per_cm3": 1e+21, "distance_to_the_next_valence_band_of_its_spin_eV": 0.0}, "structure": {"cell": {"a": 10.211, "b": 5.873, "c": 10.258, "beta": 107.35}, "sites": [["Ba", "4i", 0.2096, 0, 0.647], ["Ba", "4i", 0.3717, 0, 0.1052], ["Ru", "2a", 0, 0, 0], ["Ru", "4i", 0.0975, 0, 0.2574], ["Po", "2d", 0, 0.5, 0.5], ["O", "4i", 0.0994, 0, 0.8553], ["O", "4i", 0.2995, 0, 0.3443], ["O", "8j", 0.0715, 0.2368, 0.3852], ["O", "8j", 0.1225, 0.233, 0.1247]], "relaxed_in": "r²SCAN", "starting_structure": "a guess, made by putting other elements into another crystal's structure, with its cell estimated from like compounds, by learned potentials and a fit to DFT's volumes"}, "ground_state": {"method": "r²SCAN", "program": "dft", "energy_above_hull_meV_per_atom": 13, "magnetic_order": "antiferromagnetic"}, "notes_on_the_results": {"notes": ["Electrons: 3.13 mₑ along b, 11.3 at 8° from [101] and 69 at 8° from [10−1], with a harmonic mean of 7.09. Their density-of-states mass, with all bands and valleys, is 6.75 mₑ. At the edge's own wavevector, the next band of its spin lies 0.14 eV higher. Among the states within 0.1 eV of the edge, that vertical distance falls to zero.", "The gap of these bands, 0.42 eV, is well under HSE06's, 1.48, but HSE06 can overstate the gaps of such compounds, so either may be the nearer.", "The real crystal may be a metal, without these band edges.", "The magnetic cell is twice as large as the crystal's primitive cell. That folds the bands, so the next band can be the same one, brought from another wavevector.", "The remaining notes are on the crystal's structure and ground state.", "The crystal's relaxation began in space group R-3m with 20 atoms in the primitive cell, and didn't keep that symmetry.", "The ground state's band edges weren't searched for again with spin–orbit coupling, so its gap with that may be too wide."], "on_the_method": {"known_error": "We have no test on magnets or on bands as narrow as its electrons' and holes', whose masses depend strongly on the functional, and whose real carriers often hop as small polarons."}}, "run_times": {"this_property": ["r²SCAN single point with band energies, 6 runs (40 atoms, 72 k-points, spin-polarised): from 69 s (bands at 1 k-point) to 9.5 min (bands at 320 k-points) on 16 vCPUs, summing to 32 min.", "BoltzTraP2, band interpolation and Boltzmann transport (40 atoms, 20 bands, 295 irreducible k-points): 8 s on 4 vCPUs (AMD EPYC).", "Together these used 8.6 vCPU-hours."]}}